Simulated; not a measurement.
{"formula": "YScGa2", "space_group": "Amm2", "property": "magnetic moments under pressure", "method": {"name": "r²SCAN, from cells of slightly less and more volume with the shape and atoms relaxed, at 0 K", "program": "dft", "known_error": "In our tests of r²SCAN on three strongly magnetic metals, the net moment's fall with pressure was within 12% of the measured one in two of them, but three times too small in YFe₂, and in 29 crystals whose d ln m/d ln V was 1 or more, another meta-GGA found no magnetic order in half, and typically differed by a factor of two in the rest."}, "caution": "The crystal's structure or ground state is in some doubt; see the notes after the results.", "structure": {"cell": {"a": 3.981, "b": 4.186, "c": 10.551}, "sites": [["Y", "2a", 0, 0, 0], ["Sc", "2b", 0.5, 0, 0.2762], ["Ga", "2a", 0, 0, 0.7199], ["Ga", "2b", 0.5, 0, 0.5676]], "relaxed_in": "r²SCAN", "starting_structure": "a calculated one from the Open Quantum Materials Database"}, "values": {"log_moment_slope_with_log_volume": 0.1, "hydrostatic_bulk_modulus_GPa": 75.8}, "ground_state": {"method": "r²SCAN", "program": "dft", "energy_above_hull_meV_per_atom": 31, "magnetic_order": "ferromagnetic", "kind_of_order_is_decided_in_this_method": false}, "notes_on_the_results": {"notes": ["With 2% less and more volume (steps of 0.02 in ln V), and the shape and atoms relaxed, in the same magnetic order, the pressure changes by +1.58 and −1.45 GPa, which is a bulk modulus of 75.8 GPa. Each 1% of volume changes a by 0.32%, b by 0.37% and c by 0.32%.", "The integral of the spin density's size, which is 0.12 μB per atom, changes by −0.36% when squeezed and by +0.05% when stretched, so d ln m/d ln V is 0.10. The net moment changes by 0.000 and −0.001 μB per formula unit.", "The remaining notes are on the crystal's structure and ground state.", "The magnetic order is undecided, since a rougher run with opposed spins, which are slight within the atomic spheres, ended near or below parallel spins and wasn't followed up. DFT often gives a metal weak moments that the real one lacks, so this one's may not be real."]}, "run_times": {"this_property": ["r²SCAN relaxation in a fixed cell, 6 runs (4 atoms, 2,496 k-points, spin-polarised): from 35 s (1 step) to 1.8 min (2 steps) on 16 vCPUs, summing to 7.2 min."]}}